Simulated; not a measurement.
{"formula": "NiPtCuAl", "space_group": "F-43m", "property": "magnetic ground state among collinear orders", "method": {"name": "r²SCAN", "program": "dft", "known_error": "On metals of V to Ni other than oxides and halides in our tests, it told rightly whether a magnet has a net moment or is an antiferromagnet in 82 of 96, made strong magnets' net moments 14% too large on average, and gave moments to 13 of 22 that have no magnetic order. Its competing phases and elements may have used any of our builds. Put on one zero, their energies agreed within 0.13 meV per atom in nine of ten, but about one magnetic run in fifty ended in another state."}, "notes": ["The moments are spins alone, and a site's is that within a sphere whose radius is about 0.4 of its atom's shortest bond.", "The values with spin–orbit coupling rest on a further run, with no atom moved and the spins started along c. All the others leave it out.", "Moments that are too large can reverse the polarisation's sign, as they do in iron.", "In our tests r²SCAN made most magnetic metals' net moments too large, a few by over half. A weak moment can be several times too large, and even a large one may not be real."], "caution": "Some of these results are doubtful; see the notes after them.", "structure": {"cell": {"a": 5.869}, "sites": [["Ni", "4a", 0, 0, 0], ["Pt", "4b", 0.5, 0.5, 0.5], ["Cu", "4c", 0.25, 0.25, 0.25], ["Al", "4d", 0.75, 0.75, 0.75]], "relaxed_in": "r²SCAN", "starting_structure": "a calculated one from the Open Quantum Materials Database"}, "values": {"magnetic_order": "ferromagnetic", "kind_of_order_is_decided_in_this_method": false, "net_moment_μB_per_formula_unit": 0.21, "magnetisation_T": 0.049, "site_moments_μB": {"Ni": 0.2, "Pt": 0.04}, "spin_polarisation_at_fermi_level_percent": -11, "with_spin_orbit": {"sizes_of_spin_moments_μB": {"Ni": 0.27}, "net_spin_moment_μB_per_formula_unit": 0.3}, "without_it_on_the_same_k_points": {"sizes_of_spin_moments_μB": {"Ni": 0.29}, "net_spin_moment_μB_per_formula_unit": 0.32}, "list_of_orders": [{"order": "parallel spins", "energy_meV_per_magnetic_atom": 0}, {"order": "no moments", "energy_meV_per_magnetic_atom": 0.4}]}, "ground_state": {"method": "r²SCAN", "program": "dft", "energy_above_hull_meV_per_atom": 33}, "notes_on_the_results": {"notes": ["By their coarse meshes of k-points, the list's energies can be several meV off.", "The polarisation is averaged over about 0.1 eV, and is negative since it favours the minority spin.", "In a separate calculation of its elastic constants at 0 K, a strain lowered the structure's energy, so it came out mechanically unstable. These values are for it undistorted.", "The magnetic order is undecided, since the lowest states are too close to rank with confidence. The values are for one of them. DFT often gives a metal weak moments that the real one lacks, so this one's may not be real.", "This is the lowest state found from four collinear starts. The list's distances and energies, per Ni, are from rougher runs with fewer k-points, on the structure relaxed from parallel spins. With the two compared states relaxed and with the full k-points, the best other state lies 1.7 meV per Ni higher.", "Its states at the Fermi level have no value with spin–orbit coupling, since the ground state and the further runs with it and without it don't all have the same net moment, which may or may not be the coupling's doing."]}}